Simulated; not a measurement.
{"formula": "ZrO2", "space_group": "Pbca", "property": "surface energy and band edges", "of": {"face": "(1 2 1)", "termination": "O, with 4 O at 0.33 Å beneath it as cut"}, "method": {"name": "r²SCAN on a slab, with HSE06 for the band edges that are marked so", "program": "dft", "known_error": "In our tests on ten faces, ionisation energies were on average 0.4 eV off in HSE06 and 0.8 in r²SCAN, and up to 1.1 and 1.7 too low (MgO), and seven faces' affinities 0.3 and 0.4 eV off on average, and up to 0.9 and 1.2; the surface energy is untested."}, "notes": ["The band edges are the crystal's own, and leave out the face's states in the gap.", "The cut breaks 15.3 Zr–O (2.05 to 2.23 Å) bonds per nm², for the two new faces together.", "The slab is bare and stoichiometric. A learned potential (PET-OMat) chose its cut and starting positions, from which r²SCAN relaxed it, with its middle held. A reconstruction may have been missed.", "The remaining notes are on the crystal's structure and ground state.", "The gap in r²SCAN is typically 20 to 30% too narrow, by our tests."], "values": {"surface_energy_J_per_m2": 1.26, "ionisation_energy_eV": 7.39, "electron_affinity_eV": 3.11, "ionisation_energy_hse06_eV": 8.13, "electron_affinity_hse06_eV": 2.75, "gap_at_face_eV": 3.93, "filled_surface_states_above_valence_top_eV": 0.35, "tensile_surface_stress_averaged_over_directions_N_per_m": 3.6, "outer_atoms_move_out_from_slab_middle_A": {"O": -0.09}}, "measured": ["Measured on ZrO2 (phase not stated): electron affinity 2.4 eV.", "Measured on ZrO2 (phase not stated): electron affinity 2.07 eV.", "Measured on ZrO2 (phase not stated): electron affinity 2.5 eV.", "Measured on ZrO2 (monoclinic, P21/c): mean surface energy 1.9 J/m² (surface enthalpy, derived from experimental data).", "Measured on ZrO2 (phase not stated): mean surface energy 0.6 J/m².", "Measured on ZrO2 (amorphous): mean surface energy 0.5 J/m² (surface in air, drop solution calorimetry)."], "structure": {"cell": {"a": 5.099, "b": 10.092, "c": 5.27}, "sites": [["Zr", "8c", 0.247, 0.1156, 0.0342], ["O", "8c", 0.0021, 0.0222, 0.7388], ["O", "8c", 0.1277, 0.7104, 0.3742]], "relaxed_in": "r²SCAN", "starting_structure": "a calculated one from the Materials Project", "slab": {"atoms": 144, "thickness_A": 17.8, "surface_cell": {"a": 7.33, "b": 12.48, "gamma": 91.1}}}, "ground_state": {"method": "r²SCAN", "program": "dft", "energy_above_hull_meV_per_atom": 13, "magnetic_order": "none"}, "notes_on_the_results": {"notes": ["The remaining notes are on the crystal's structure and ground state.", "The crystal lies 13 meV per atom above another structure of this formula, a measured one (COD 2300296) in space group P2_1/c."]}, "run_times": {"this_property": ["The learned potential PET-OMat, first guess at the structure, which DFT may not use (24 atoms): 10 s on 4 vCPUs (AMD EPYC).", "The learned potential PET-OMat, screening and relaxations of candidate slabs, 4 runs: from 94 s (at most 128 atoms, 1 face) to 7.4 min (at most 128 atoms, 12 faces) on 16 vCPUs (AMD EPYC), summing to 16 min.", "r²SCAN relaxation in a fixed cell, 6 runs (cell with vacuum): from 22 s (48 atoms, 8 k-points, 5 steps) to 71 s (144 atoms, 6 k-points, 5 steps) on 16 vCPUs (AMD EPYC), summing to 4.5 min.", "r²SCAN single point, 5 runs (cell with vacuum): from 17 s (96 atoms, 2 k-points) to 59 s (144 atoms, 6 k-points) on 16 vCPUs (AMD EPYC), summing to 2.6 min.", "r²SCAN single point, 7 runs: from 13 s (24 atoms, 54 k-points) to 50 s (48 atoms, 16 k-points, cell with vacuum) on 4 vCPUs (AMD EPYC), summing to 3.1 min.", "r²SCAN single point with band energies, 3 runs (cell with vacuum): from 73 s (72 atoms, 8 k-points, bands at 18 k-points) to 1.7 min (144 atoms, 6 k-points, bands at 17 k-points) on 16 vCPUs (AMD EPYC), summing to 4.2 min.", "r²SCAN single point with band energies, 2 runs (24 atoms, bands at 1 k-point): 8 s (18 k-points) and 8 s (24 k-points) on 4 vCPUs (AMD EPYC).", "HSE06 single point with band energies (24 atoms, 18 k-points, bands at 3 k-points): 28 s on 16 vCPUs (Intel Xeon).", "HSE06 single point, 3 runs (cell with vacuum): from 3.5 min (48 atoms, 9 k-points) to 25 min (96 atoms, 2 k-points) on 16 vCPUs (AMD EPYC), summing to 37 min.", "Together these used 18 vCPU-hours.", "These runs were for 3 cuts of its faces together."]}}